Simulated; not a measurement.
{"formula": "Ca2SnGeSe4", "space_group": "P2/m", "property": "refractive index and optical absorption", "method": {"name": "r²SCAN+rVV10 by independent particles, moved to HSE06's gap, without excitons, local fields, phonons or spin–orbit coupling", "program": "dft", "known_error": "In our tests on 54 crystals with direct gaps over 1.2 eV, it missed the refractive index measured below the gap by 3% on average, while Abbe numbers were about a quarter too high, and absorption near the edge was often only half the measured."}, "notes": ["The onsets share the error of HSE06's gap. In our tests on 150 semiconductors to which it gave 1 to 4 eV, HSE06 missed the measured gap by 0.3 eV on average, and was up to about 1 eV too narrow in ionic ones.", "Coordinates of k are in the reciprocal axes of the conventional cell.", "The remaining notes are on the crystal's structure and ground state.", "The gap in r²SCAN+rVV10 is typically 20 to 30% too narrow, by our tests."], "caution": "Some of these results are doubtful; see the notes after them.", "values": {"refractive_index_at_long_wavelengths": 3.05, "electronic_permittivity": 9.32, "refractive_index_at_589_nm": 3.56, "refractive_index_at_589_nm_by_polarisation": {"nearly perpendicular to the ab plane": 3.41, "along b": 3.62, "at 4° from a": 3.63}, "birefringence_at_long_wavelengths": 0.067, "birefringence_at_589_nm": 0.221, "abbe_number": null, "onset_of_direct_absorption_at_1_per_μm_eV": 1.96, "onset_above_band_gap_eV": 0.49, "onset_of_direct_absorption_at_10_per_μm_eV": 2.58, "direct_absorption_at_589_nm_per_μm": 2.0, "efficiency_of_an_ideal_solar_cell_0.5_μm_thick_by_direct_absorption_percent": 20.2}, "structure": {"cell": {"a": 7.2, "b": 4.152, "c": 7.248, "beta": 109.29}, "sites": [["Ca", "1a", 0, 0, 0], ["Ca", "1e", 0.5, 0.5, 0], ["Sn", "1f", 0, 0.5, 0.5], ["Ge", "1g", 0.5, 0, 0.5], ["Se", "2m", 0.2585, 0, 0.7521], ["Se", "2n", 0.2592, 0.5, 0.2543]], "relaxed_in": "r²SCAN+rVV10", "starting_structure": "a calculated one from the Alexandria database"}, "ground_state": {"method": "r²SCAN+rVV10", "program": "dft", "energy_above_hull_meV_per_atom": 103, "magnetic_order": "none"}, "notes_on_the_results": {"notes": ["Every transition is moved up by 0.29 eV, which makes the least direct gap 1.47 eV, as in HSE06. That is also its band gap.", "The transition across r²SCAN+rVV10's least direct gap, at the zone-boundary point k = (0, 0, 0.5), is weak: its Kane energy 2|p|²/m is 0.49 eV, as a mean over polarisations. The first transition at that point whose mean Kane energy is 1 eV or more lies 0.77 eV higher.", "Direct absorption that is under 1 per μm, but can still matter in a thick piece, begins at the least direct gap of 1.47 eV.", "Some polarisation reaches 1 per μm at 1.80 eV, and at 2.02 eV all of them do, a spread of 0.22 eV. The first polarisation lies at 30° from c and the last along b, 90° apart.", "Up to 8 eV, the mean ε₂, smoothed by 0.1 eV, has a peak of 25 at 4.4 eV.", "Light of 589 nm lies above the direct gap, so the index there is the real part of a complex one, which we haven't tested and which can change fast with the wavelength. The mean index rises by 0.3728 from 656 to 486 nm, for an Abbe number of 6.9, which doesn't count, since the crystal absorbs at or near those wavelengths.", "Sunlight (AM1.5G) offers 30.0 mA/cm² above the band gap of 1.47 eV, of which a film 500 nm thick on a mirror, with no reflection at its front, absorbs 18.8. With only the radiative loss of a perfect absorber with that gap, a film's efficiency would be 20.2%."]}, "run_times": {"this_property": ["HSE06 single point with band energies (8 atoms, 80 k-points, bands at 2 k-points): 21 s on 16 vCPUs (AMD EPYC).", "r²SCAN+rVV10 single point with independent-particle optics (8 atoms, 80 k-points, 104 bands, k·p interpolation between the k-points): 47 s on 4 vCPUs (AMD EPYC).", "r²SCAN+rVV10 single point with independent-particle optics (8 atoms, 80 k-points, 1 k-point for the optics, 23 empty bands): 19 s on 4 vCPUs (AMD EPYC).", "Together these used 10 vCPU-minutes."]}}